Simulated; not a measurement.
{"series": "recombinative desorption, as the crystal changes (reaction: F* + H* → HF(g); face: (001)-2×1; cover of the other sites: none; site: the two atoms of one dimer)", "what_changes": "the crystal", "about": "These values are gathered from the members' own records, and the series may have further members that aren't given here. A pair of members is compared in the methods that have both. The methods disagree on it if two put it in opposite orders, each by more than any stated margin, and it's otherwise too close to tell if one is within that margin. Signs are counted likewise. A percentage is null where the mean size is within the margin. Agreement between methods doesn't show that they're right.", "quantities": [{"quantity": "the largest rise on the whole way from the reactants to the products, any desorption included, in eV", "methods_and_checks": ["Plane-wave PAW DFT on slabs in the DFT code, with no zero-point terms. A learned potential proposed the structures, r²SCAN+rVV10 converged them, and any other method is a single point on those. This sort of step missed our check against measurements. Against 6 measured barriers to the desorption of H₂ from Si, Ge and diamond, and of HCl and HBr from Ge, with zero-point terms added and the lowest of our mechanisms for each, r²SCAN+rVV10 was off by 0.33 eV on average (15% of their mean size), and too high in 4. On the same structures the error was 0.34 eV (15%) in HSE06-D3(BJ), 0.43 eV (19%) in rev-vdW-DF2, 0.49 eV (21%) in RPBE. Of 8 differences over 0.3 eV between those cases, r²SCAN+rVV10 had the right sign in 8, and was off by 0.63 eV (39%) on average. Most of the references rest on desorption peaks with an assumed prefactor, and are uncertain by about 15%. The largest misses, on diamond, are each for one mechanism. RPBE has no dispersion term, so can put a state that dispersion binds, as it does a large adsorbed molecule, far too high. The methods' agreement is therefore also counted without it."], "members": [{"member": "Ge, at the two atoms of one dimer (Ge–F and Ge–H)", "r²SCAN+rVV10": 1.69, "HSE06-D3(BJ)": 1.73, "rev-vdW-DF2": 1.47, "RPBE": 1.53}, {"member": "Si, at the two atoms of one dimer (Si–F and Si–H)", "note": "No saddle was found. Its own record lists a doubt.", "r²SCAN+rVV10": 3.11, "HSE06-D3(BJ)": 2.89, "rev-vdW-DF2": 2.81, "RPBE": 2.53}], "agreement": {"margin": 0.03, "all methods but RPBE": {"on_each_member's_sign": {"agree": 2, "disagree": 0}, "on_each_pair's_order": {"agree": 1, "disagree": 0}}, "all methods": {"on_each_member's_sign": {"agree": 2, "disagree": 0}, "on_each_pair's_order": {"agree": 1, "disagree": 0}}, "HSE06-D3(BJ) against r²SCAN+rVV10": {"on_each_member's_sign": {"agree": 2, "disagree": 0}, "on_each_pair's_order": {"agree": 1, "disagree": 0}, "mean_difference": -0.09, "mean_absolute_difference_as_percent_of_the_mean_size": 5.4, "mean_absolute_difference_in_changes_between_members_as_percent_of_their_mean_size": 18.3}, "rev-vdW-DF2 against r²SCAN+rVV10": {"on_each_member's_sign": {"agree": 2, "disagree": 0}, "on_each_pair's_order": {"agree": 1, "disagree": 0}, "mean_difference": -0.26, "mean_absolute_difference_as_percent_of_the_mean_size": 10.8, "mean_absolute_difference_in_changes_between_members_as_percent_of_their_mean_size": 5.6}, "RPBE against r²SCAN+rVV10": {"on_each_member's_sign": {"agree": 2, "disagree": 0}, "on_each_pair's_order": {"agree": 1, "disagree": 0}, "mean_difference": -0.37, "mean_absolute_difference_as_percent_of_the_mean_size": 15.4, "mean_absolute_difference_in_changes_between_members_as_percent_of_their_mean_size": 29.6}}}, {"quantity": "the reaction energy, in eV", "methods_and_checks": ["Plane-wave PAW DFT on slabs in the DFT code, with no zero-point terms. A learned potential proposed the structures, r²SCAN+rVV10 converged them, and any other method is a single point on those. This sort of step missed our check against measurements. Against 6 measured barriers to the desorption of H₂ from Si, Ge and diamond, and of HCl and HBr from Ge, with zero-point terms added and the lowest of our mechanisms for each, r²SCAN+rVV10 was off by 0.33 eV on average (15% of their mean size), and too high in 4. On the same structures the error was 0.34 eV (15%) in HSE06-D3(BJ), 0.43 eV (19%) in rev-vdW-DF2, 0.49 eV (21%) in RPBE. Of 8 differences over 0.3 eV between those cases, r²SCAN+rVV10 had the right sign in 8, and was off by 0.63 eV (39%) on average. Most of the references rest on desorption peaks with an assumed prefactor, and are uncertain by about 15%. The largest misses, on diamond, are each for one mechanism. RPBE has no dispersion term, so can put a state that dispersion binds, as it does a large adsorbed molecule, far too high. The methods' agreement is therefore also counted without it."], "members": [{"member": "Ge, at the two atoms of one dimer (Ge–F and Ge–H)", "r²SCAN+rVV10": 1.63, "HSE06-D3(BJ)": 1.43, "rev-vdW-DF2": 1.24, "RPBE": 1.02}, {"member": "Si, at the two atoms of one dimer (Si–F and Si–H)", "note": "Its own record lists a doubt.", "r²SCAN+rVV10": 3.11, "HSE06-D3(BJ)": 2.89, "rev-vdW-DF2": 2.81, "RPBE": 2.53}], "agreement": {"margin": 0.03, "all methods but RPBE": {"on_each_member's_sign": {"agree": 2, "disagree": 0}, "on_each_pair's_order": {"agree": 1, "disagree": 0}}, "all methods": {"on_each_member's_sign": {"agree": 2, "disagree": 0}, "on_each_pair's_order": {"agree": 1, "disagree": 0}}, "HSE06-D3(BJ) against r²SCAN+rVV10": {"on_each_member's_sign": {"agree": 2, "disagree": 0}, "on_each_pair's_order": {"agree": 1, "disagree": 0}, "mean_difference": -0.21, "mean_absolute_difference_as_percent_of_the_mean_size": 8.9, "mean_absolute_difference_in_changes_between_members_as_percent_of_their_mean_size": 1.4}, "rev-vdW-DF2 against r²SCAN+rVV10": {"on_each_member's_sign": {"agree": 2, "disagree": 0}, "on_each_pair's_order": {"agree": 1, "disagree": 0}, "mean_difference": -0.345, "mean_absolute_difference_as_percent_of_the_mean_size": 14.6, "mean_absolute_difference_in_changes_between_members_as_percent_of_their_mean_size": 6.1}, "RPBE against r²SCAN+rVV10": {"on_each_member's_sign": {"agree": 2, "disagree": 0}, "on_each_pair's_order": {"agree": 1, "disagree": 0}, "mean_difference": -0.595, "mean_absolute_difference_as_percent_of_the_mean_size": 25.1, "mean_absolute_difference_in_changes_between_members_as_percent_of_their_mean_size": 2.0}}}]}